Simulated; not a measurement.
{"formula": "La6As2PTe3", "space_group": "C2/m", "property": "Bader charges", "method": {"name": "r²SCAN+rVV10, with Bader's analysis of the density", "program": "our DFT code", "known_error": "In our tests on over 100 crystals, our DFT code's and VASP's mean charges of an element differed by 0.01 e in the median, and by about 0.3 e at most, in perchlorates, where our DFT code's match a calculation with all the electrons."}, "notes": ["A Bader charge is not an oxidation state: in a salt it's usually smaller, and in an alloy it also counts how the atoms share the space.", "Our own script averages the atoms' charges, and gives any maximum of the density on a bond between two like atoms of a non-metal or metalloid to those atoms.", "Electrons between the atoms, as in an electride, count as an atom's unless the density has a maximum there.", "The values leave out spin–orbit coupling."], "structure": {"cell": {"a": 19.548, "b": 4.407, "c": 8.992, "beta": 105.02}, "sites": [["La", "4i", 0.1574, 0, 0.0943], ["La", "4i", 0.1722, 0, 0.5686], ["La", "4i", 0.4953, 0, 0.7716], ["As", "4i", 0.3336, 0, 0.667], ["P", "2a", 0, 0, 0], ["Te", "2c", 0, 0, 0.5], ["Te", "4i", 0.332, 0, 0.1667]], "relaxed_in": "r²SCAN+rVV10", "starting_structure": "a calculated one from the Alexandria database"}, "values": {"mean_charges_e": {"La": 1.59, "As": -1.8, "P": -1.9, "Te": -1.35}, "mean_basin_volumes_Å3": {"La": 23.7, "As": 35.6, "P": 33.5, "Te": 42.4}}, "ground_state": {"method": "r²SCAN+rVV10", "program": "our DFT code", "energy_above_hull_meV_per_atom": 0, "magnetic_order": "none"}, "run_times": {"this_property": ["Our DFT code, r²SCAN+rVV10 single point with Bader charges (12 atoms, 288 k-points): 29 s on 16 vCPUs (AMD EPYC)."]}}